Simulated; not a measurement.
{"formula": "Ba2ZrTiO6", "space_group": "Fm-3m", "property": "point defect", "of": {"defect": "Nb on Zr's site"}, "method": {"name": "DD-RSH-CAM supercell at one k-point, with the atoms held where r²SCAN left them after a search in PBEsol, and corrected for its size", "program": "Our DFT code for the hybrid's energies, with VASP 6.6.1 for the search and the defect's orbitals, our DFT code for the band gap and the permittivities, and pydefect 0.10.1 for the correction", "known_error": "Seventeen donors' levels were 0.19 eV from measured ones on average, but the six deeper than 0.1 eV were 0.4 off and the worst 1.7. Those checks against measurement, and any on this hybrid's levels in the notes, took its energies from VASP, and weren't repeated with our DFT code's, which are used here."}, "notes": ["Charges from +1 to −1 were calculated, in a supercell of 60 atoms whose images lie 10.0 Å apart. There, at one mean-value k-point, away from Γ, VASP relaxed eight defect structures with PBEsol, and then, with r²SCAN, the best at each charge that the defect held. A relaxation stops, often at its first step in the second functional, once it is predicted to gain under 4 meV more in the first or 8 meV in the second, and that gain is counted. One that runs out of steps may have up to 50 meV left. The size correction (after Kumagai and Oba) uses a static permittivity of 130.", "Where Nb has a partly filled d or f shell, its levels are less sure, since its structures and spins are r²SCAN's, and a hybrid too can misplace such a shell.", "Only the nearest neighbours are listed, so longer bonds may be left out.", "The remaining notes are on the crystal's structure and ground state.", "The gap in r²SCAN is typically 20 to 30% too narrow, by our tests."], "caution": "Some of these results are doubtful; see the notes after them.", "structure": {"cell": {"a": 8.191}, "sites": [["Ba", "8c", 0.25, 0.25, 0.25], ["Zr", "4a", 0, 0, 0], ["Ti", "4b", 0.5, 0.5, 0.5], ["O", "24e", 0.2573, 0, 0]], "relaxed_in": "r²SCAN", "starting_structure": "a calculated one from the Open Quantum Materials Database"}, "values": {"host_band_gap_eV": 4.88, "stable_charges": [1, 0], "further_charges_may_be_stable": true, "transition_levels": [{"charges": "+1/0", "above_valence_band_eV": 4.21, "below_conduction_band_eV": 0.67}]}, "ground_state": {"method": "r²SCAN", "program": "our DFT code", "energy_above_hull_meV_per_atom": 1, "magnetic_order": "none"}, "notes_on_the_results": {"notes": ["VASP then ran DD-RSH-CAM on four of the defect's structures and on the perfect cell, with the atoms held. Those are the states that were stable in r²SCAN or might become so, and the hybrid hasn't tested any other charge. The valence-band top is the perfect cell's highest level, moved by r²SCAN's step from its k-point to the true top, and the gap of 4.9 eV is DD-RSH-CAM's by our DFT code. DD-RSH-CAM's share of exact exchange falls from 100% at short range to 20% at long range, which is the inverse of the crystal's electronic permittivity, and is half way between at 0.3 Å. Where a band edge is made of d levels whose shell isn't full, DD-RSH-CAM's gap can be far too wide: by 1 to 3 eV in the monoxides from MnO to NiO (Liu et al., 2020, J. Phys.: Condens. Matter 32, 015502). In our tests it is 0.7 eV too wide in TiO₂, whose shell is empty, and in LiCoO₂, whose cobalt has no moment, it is 6.5 eV where HSE06 gives 4.2. Our DFT code then ran each of VASP's DD-RSH-CAM supercells again, with its own PAW files, starting from VASP's spins, and sought no other spin. The hybrid's energies and forces, the potentials for its size corrections and the perfect cell's levels are all our DFT code's. VASP's runs give only the shapes and heights of the defect's orbitals, which decide whether a state counts, and the atoms' shares of the spin.", "The study in r²SCAN has these doubts. At a charge of −1, but for the move of the conduction-band bottom to HSE06's, electrons are bound hardly more deeply than in the perfect crystal, if at all, and may lie on the host. So that charge isn't counted. The charge 0 misses being stable by 0.10 eV. But its electron is taken to move with the conduction-band bottom from r²SCAN to HSE06, which adds 0.39 eV, while those at −1 aren't, in much the same structure. So it may be stable, and its energy and levels aren't settled. Whether a charge more negative than 0 is stable isn't known, since that turns on an energy that this method can't give. The hybrid ran only on its structures, so a level beside a charge of −1 isn't settled here either.", "As the Fermi level rises through the gap, the defect's charge goes from +1 to 0. (+1/0) lies 4.21 eV above the valence-band top and 0.67 eV below the conduction-band bottom. No negative state was found to be stable in the gap (though the crossing (0/−1) lies only 0.10 eV inside the conduction band).", "Counting from the valence-band top, the study from r²SCAN's energies, in HSE06's gap of 3.9 eV, has (+1/−1) at 3.66 eV. That puts (+1/−1) 0.21 eV below HSE06's conduction-band bottom. Not all of that study's levels are settled. That study's figures are by VASP.", "At a charge of +1, it has 6 O at 2.03 Å, where Zr had 6 O at 2.11 Å. At a charge of 0, with one unpaired electron and 92% of the atoms' spin on one Ti, it has 6 O at 1.98 to 2.05 Å, where Zr had 6 O at 2.11 Å.", "At a charge of 0, DD-RSH-CAM leaves a force of 1.8 eV/Å, net of any in the perfect cell, on an atom, so that state might gain up to some tenths of an eV by relaxing."]}, "run_times": {"this_property": ["Our DFT code, r²SCAN DFPT permittivity and Born charges with their ground state (10 atoms, 5×5×5 k-mesh, further k-points of its own for the field's response): 17 s on 4 vCPUs (AMD EPYC).", "Our DFT code, RPA@r²SCAN dielectric matrix at one q-point with its ground state (10 atoms, 4 k-points, 1,233 empty bands, 150 eV screening cutoff): 8 s on 16 vCPUs (AMD EPYC).", "Our DFT code, DD-RSH-CAM single point (10 atoms, 4×4×4 k-mesh): 14 s on 16 vCPUs (AMD EPYC).", "Our DFT code, r²SCAN single point (10 atoms, 4×4×4 k-mesh): 6 s on 4 vCPUs (AMD EPYC).", "Our DFT code, HSE06 single point (10 atoms, 4×4×4 k-mesh): 10 s on 16 vCPUs (AMD EPYC).", "Our DFT code, r²SCAN single point with band energies (10 atoms, 5×5×5 k-mesh, bands at 4 k-points): 5 s on 4 vCPUs (AMD EPYC).", "Our DFT code, r²SCAN DFPT Γ-point phonons, permittivity and Born charges with their ground state (10 atoms, 5×5×5 k-mesh, further k-points of its own for the field's response): 14 s on 16 vCPUs (AMD EPYC).", "pydefect, finite-size charge corrections, 16 runs: 2 to 3 s each on 4 vCPUs, summing to 45 s.", "Our DFT code, DD-RSH-CAM single point of a supercell, 5 runs (60 atoms, 1 k-point): from 2.9 min to 20 min (spin-polarised) on 4 vCPUs (Intel Xeon), summing to 48 min.", "Its runs, timed or not, include those on the perfect crystal, and the semilocal search for the defect's structures."]}}